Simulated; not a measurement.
{"formula": "Ga2P3O9F3", "space_group": "P6_3/m", "property": "lattice thermal conductivity", "of": {"temperature_K": 600}, "method": {"name": "the phonons' Boltzmann equation with three-phonon, four-phonon and isotope scattering, and wave-like tunnelling between branches, on forces from r²SCAN", "program": "The DFT code, phono3py 4.13 and FourPhonon 1.3, with our own scripts for the force constants", "known_error": "In our tests near 300 K, some in PBEsol, crystals that were too anharmonic for this method or had imaginary modes came out at 0.3 to 4 times the measured value."}, "notes": ["The crystal is taken as perfectly ordered, and any mixing of its elements on one kind of site, as in a solid solution, would usually lower the conductivity, and greatly if their masses differ widely.", "An element's sites are numbered in the order in which the structure lists them.", "Wavevectors q are in the reciprocal axes of the conventional cell.", "The remaining notes are on the crystal's structure and ground state.", "The gap in r²SCAN is typically 20 to 30% too narrow, by our tests."], "caution": "Some of these results are doubtful; see the notes after them.", "structure": {"cell": {"a": 8.246, "c": 7.247}, "sites": [["Ga", "4f", "1/3", "2/3", 0.0495], ["P", "6h", 0.3742, 0.0435, 0.25], ["O", "6h", 0.1381, 0.5226, 0.25], ["O", "12i", 0.1533, 0.7039, 0.5744], ["F", "6h", 0.0253, 0.1893, 0.25]], "relaxed_in": "r²SCAN", "starting_structure": "a guess, made by putting other elements into another crystal's structure, and relaxing or resizing it with learned potentials"}, "values": {"conductivity_W_per_m_K": null}, "ground_state": {"method": "r²SCAN", "program": "dft", "energy_above_hull_meV_per_atom": 0, "magnetic_order": "none"}, "notes_on_the_results": {"notes": ["The conductivity isn't settled, since at 600 K the calculated widths of its phonons are on average 9.2% of their frequencies, and we trust this perturbation theory only up to 8%. Without four-phonon scattering, whose calculated rates are unsure once they are so high, the mean width would be 4.8%. The fitted force constants give no imaginary phonon.", "The solution itself came to 1.11 W/(m K), as a mean over directions. That and the figures below may be far off, and count as no values. In our tests, crystals that were too anharmonic mostly came out at 0.4 to 0.9 times their measured conductivities, but CuI at 4 times. The force constants were fitted to the forces in 44 randomly displaced supercells, with Born charges found by perturbation theory with r²SCAN.", "By direction, the solution came to 0.91 W/(m K) in the plane of a and b, and 1.53 along c.", "The heat capacity is 2.83 MJ/(m³ K). In displacements as large as classical thermal motion's, the cubic forces are 18% of the harmonic ones. The strongest bonds set that figure, which says little of a loosely held atom. Over all the modes, most of which carry little heat, the phonons' widths are on average 9.2% of their frequencies, and would be 4.8% without four-phonon scattering. Four-phonon collisions make 40% of the scattering of those that carry the heat.", "Half of the heat is carried by phonons below 50 cm⁻¹, and nine tenths below 499, in a spectrum that reaches 1319 and whose widest gap runs from 647 to 930. Half is carried by free paths of over 2.7 nm, in modes that hold 0.69% of the heat capacity. Half is carried by phonons that are faster than 2.5 km/s, and half by those that live longer than 1.0 ps. These medians follow whichever modes still carry the heat, so more scattering can raise them.", "By frequency, in steps of 200 cm⁻¹ from zero, the shares of the heat are 79, 9, 3, 1, 1 and 4%, with 3% above 1200. By branch, counted from the lowest at each wavevector, the first 6 carry 18, 19, 24, 2, 2 and 0%, and the other 96 together 35%.", "These are the 8 modes with the largest shares of the heat on this mesh of 175 wavevectors, each with its number of equivalent wavevectors, its frequency, speed and lifetime, and their joint share: branch 3 at q = (0, 0, 1/7), ×2, 44 cm⁻¹, 6.5 km/s, 9.6 ps, 12.6%; branch 3 at q = (1/5, 0, 1/7), ×12, 51 cm⁻¹, 5.0 km/s, 1.4 ps, 7.6%; branch 2 at q = (1/5, 0, 0), ×6, 30 cm⁻¹, 3.0 km/s, 6.1 ps, 7.4%; branch 1 at q = (1/5, 0, 0), ×6, 22 cm⁻¹, 2.2 km/s, 8.2 ps, 5.2%; branch 1 at q = (1/5, 0, 1/7), ×12, 33 cm⁻¹, 2.8 km/s, 2.2 ps, 3.7%; branch 2 at q = (1/5, 0, 1/7), ×12, 37 cm⁻¹, 2.8 km/s, 1.7 ps, 2.9%; branch 2 at q = (1/5, 1/5, 1/7), ×12, 49 cm⁻¹, 3.0 km/s, 1.5 ps, 2.2%; branch 1 at q = (0, 0, 1/7), ×2, 15 cm⁻¹, 2.4 km/s, 9.2 ps, 1.6%. The modes nearest Γ also stand for the longer waves that the mesh misses, so their shares, and those of the lowest frequencies, depend on the mesh. The four-phonon rates are sampled at random, so the lifetime and share of a mode that is scattered mostly that way can be far off.", "It would be 44% higher without four-phonon scattering, the same with one isotope of each element, and the same by relaxation times, which treat every collision as resisting the flow. Tunnelling between modes gives 55% of it, or 0.62 W/(m K), which is left out of the shares of the heat above. Our own correction for the longest sound waves, which phono3py's mesh samples poorly, gives 7% of the conductivity. In grains of 100 nm, whose walls scatter every phonon, it is 1.06 W/(m K), or 95% as much. That includes 0.62 W/(m K) of tunnelling, which was calculated again with the walls' scattering added to the modes' widths. Of the heat in those grains, tunnelling aside, half is carried below 52 cm⁻¹ and nine tenths below 564, and the lowest three branches carry 57%. With tunnelling, the conductivity within such a grain is 0.88 W/(m K) along a, 0.88 along b and 1.42 along c. Tunnelling isn't calculated again for the mean values without four-phonon scattering and with one isotope of each element, but is held at 0.62 W/(m K).", "By the fitted force constants, the lowest optical mode at Γ is 70 cm⁻¹, with 34% of its kinetic energy on Ga, 33% on F and 28% on O (27% on O2); and the lowest mode of the waves that double the cell, at M, is 40 cm⁻¹, moving the atoms mostly along c, with 33% of its kinetic energy on Ga, 30% on O (22% on O2), 19% on F and 17% on P. A mode can be low because its atoms are heavy, so these shares needn't show which atom is held most loosely.", "At 600 K its phonons are strongly damped. Heat then also shifts their frequencies, which is left out, and can change the value by a third or more.", "A separate calculation of its harmonic spectrum, by frozen waves, found no imaginary mode at its own wavevectors."]}, "run_times": {"this_property": ["Drawing of randomly displaced supercells: 3 s on 4 vCPUs (AMD EPYC).", "r²SCAN single point, 48 runs: from 11 s (102 atoms, 2 k-points) to 73 s (170 atoms, 2×2×2 k-mesh) on 16 vCPUs (AMD EPYC), summing to 17 min.", "r²SCAN DFPT permittivity and Born charges with their ground state (34 atoms, 36 k-points, further k-points of its own for the field's response): 21 s on 16 vCPUs (AMD EPYC).", "phono3py and FourPhonon, phonon Boltzmann transport with three-phonon scattering and randomly sampled four-phonon processes, after a fit of force constants to given forces (34 atoms, 175 three-phonon q-points): 4.8 min on 16 vCPUs (AMD EPYC).", "Together these used 5.9 vCPU-hours."]}}